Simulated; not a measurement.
{"formula": "CeZnGe", "space_group": "P6_3/mmc", "property": "magnetic ground state among collinear orders", "method": {"name": "r²SCAN", "program": "dft", "known_error": "On compounds of Ce, Yb and the actinides in our tests, it told rightly whether a magnet has a net moment or is an antiferromagnet in 29 of 41, and gave moments to 30 of 43 that have no magnetic order."}, "notes": ["The moments are spins alone, and a site's is that within a sphere whose radius is about 0.4 of its atom's shortest bond.", "A label such as Ce1 counts that element's sites, in the structure's order.", "r²SCAN leaves the 4f electron of trivalent Ce at the Fermi level, which can make an insulator a metal. A partly filled 4f shell has several states in r²SCAN, and a calculation can end in one that is up to 0.1 eV per atom above the lowest.", "r²SCAN can give a metal moments that are too large, or that the real one lacks, and can choose the wrong order.", "The moment on Ce is the spin alone, without the orbital moment, which opposes the spin and is usually larger."], "caution": "Some of these results are doubtful; see the notes after them.", "structure": {"cell": {"a": 4.29, "c": 16.783}, "sites": [["Ce", "2a", 0, 0, 0], ["Ce", "2b", 0, 0, 0.25], ["Zn", "4f", "1/3", "2/3", 0.1439], ["Ge", "4f", "1/3", "2/3", 0.6165]], "relaxed_in": "r²SCAN", "starting_structure": "a calculated one from the Materials Project"}, "values": {"magnetic_order": "antiferromagnetic", "kind_of_order_is_decided_in_this_method": true, "net_moment_μB_per_formula_unit": 0.0, "site_moments_μB": {"Ce1": [1.05, -1.05], "Ce2": [0.94, -0.94]}, "list_of_orders": [{"order": "the ground state's order (spins opposed in half of the Ce1–Ce2 pairs at 4.20 Å and none of the Ce1–Ce1 pairs at 4.28 Å)", "energy_meV_per_magnetic_atom": -28}, {"order": "spins opposed in half of the Ce1–Ce2 pairs at 4.20 Å and 2/3 of the Ce1–Ce1 pairs at 4.28 Å", "energy_meV_per_magnetic_atom": -28}, {"order": "parallel spins", "energy_meV_per_magnetic_atom": 0}, {"order": "spins opposed in all of the Ce1–Ce2 pairs at 4.20 Å and none of the Ce1–Ce1 pairs at 4.28 Å", "energy_meV_per_magnetic_atom": 8.6}]}, "ground_state": {"method": "r²SCAN", "program": "dft", "energy_above_hull_meV_per_atom": 0}, "notes_on_the_results": {"notes": ["By their coarse meshes of k-points, the list's energies can be several meV off.", "Learned potentials relaxed some other structures of this formula and put them higher, and DFT didn't calculate them, so one may still be lower.", "Spins are opposed in half of the Ce1–Ce2 pairs at 4.20 Å and in none of the Ce1–Ce1 pairs at 4.29 Å. The spins form (001) layers 4.2 Å apart, two up and two down.", "This is the lowest state found from seven collinear starts. The list's distances and energies, per Ce, are from rougher runs with fewer k-points, on the structure relaxed from parallel spins. With the two compared states relaxed and with the full k-points, this state lies 29 meV per Ce below parallel spins. The list leaves out further states, from +10.3 up.", "In its magnetic order, a distortion shifts atoms by up to 0.01 Å, which is averaged out in the structure that is given."]}}